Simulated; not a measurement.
{"formula": "C8H12I2N4Se2", "space_group": "P-1", "property": "effective masses", "method": {"name": "r²SCAN+rVV10 without spin–orbit coupling or phonons, as the bare bands' conductivity masses, averaged over each edge's carriers at 300 K", "program": "The DFT code and BoltzTraP2 26.3.1"}, "notes": ["A carrier's mass is the harmonic mean over directions.", "The distance to the next band is the least at one k-point, among the states within 0.1 eV of the edge.", "A density-of-states mass gives the effective density of states at 300 K, and can lie under the conductivity mass where a band isn't parabolic.", "Spin–orbit coupling on its heavy atoms can change the masses markedly.", "Coordinates of k are in the reciprocal axes of the conventional cell.", "The remaining notes are on the crystal's structure and ground state.", "In a crystal of molecules, the gap in r²SCAN+rVV10 was typically 35 to 45% narrower than by G₀W₀ in our tests.", "With spin–orbit coupling a gap in r²SCAN+rVV10 is usually too narrow, so it needn't be nearer the real one than the gap without."], "structure": {"cell": {"a": 6.63, "b": 10.322, "c": 11.91, "alpha": 68.14, "beta": 82.38, "gamma": 79.03}, "sites": [["C", "2i", 0.0182, 0.0638, 0.3022], ["C", "2i", 0.0151, 0.4648, 0.7262], ["C", "2i", 0.0988, 0.0668, 0.7789], ["C", "2i", 0.1433, 0.5665, 0.858], ["C", "2i", 0.1602, 0.0452, 0.2134], ["C", "2i", 0.2191, 0.3988, 0.1991], ["C", "2i", 0.3138, 0.4391, 0.2728], ["C", "2i", 0.3189, 0.0203, 0.6085], ["H", "2i", 0.0151, 0.1195, 0.3633], ["H", "2i", 0.0714, 0.6055, 0.9291], ["H", "2i", 0.1613, 0.924, 0.1018], ["H", "2i", 0.1897, 0.5724, 0.374], ["H", "2i", 0.2518, 0.4699, 0.8953], ["H", "2i", 0.2249, 0.648, 0.7915], ["H", "2i", 0.2815, 0.3373, 0.1429], ["H", "2i", 0.3066, 0.0815, 0.18], ["H", "2i", 0.3447, 0.9316, 0.577], ["H", "2i", 0.2901, 0.12, 0.5323], ["H", "2i", 0.4708, 0.417, 0.2969], ["H", "2i", 0.4518, 1.0218, 0.6526], ["N", "2i", 0.016, 0.46, 0.2001], ["N", "2i", 0.0849, 0.9638, 0.166], ["N", "2i", 0.1406, 0.006, 0.6945], ["N", "2i", 0.1667, 0.5228, 0.3171], ["Se", "2i", 0.2684, 0.3773, 0.675], ["Se", "2i", 0.281, 0.1461, 0.8353], ["I", "2i", 0.2508, 0.7128, 0.4931], ["I", "2i", 0.3775, 0.7735, 0.9955]], "relaxed_in": "r²SCAN+rVV10", "starting_structure": "a measured one from the Crystallography Open Database"}, "values": {"electron_mass_mₑ": 9.3, "electron_masses_by_direction_mₑ": {"at 11° from [1−11]": 4.7, "at 19° from a": 12, "at 7° from [011]": 38}, "electron_density_of_states_mass_mₑ": 7.9, "effective_density_of_conduction_states_at_300_K_per_cm3": 5.6e+20, "conduction_bottom_at": "zone-boundary point k = (0.5, 0.5, 0)", "distance_to_the_next_conduction_band_eV": 0.01, "hole_mass_mₑ": 5.4, "hole_masses_by_direction_mₑ": {"at 13° from [01−1]": 2.9, "at 18° from a": 6.6, "at 7° from [1−1−1]": 18}, "hole_density_of_states_mass_mₑ": 4.7, "effective_density_of_valence_states_at_300_K_per_cm3": 2.5e+20, "valence_top_at": "zone-boundary point k = (0, 0.5, 0.5)", "distance_to_the_next_valence_band_eV": 0.04}, "ground_state": {"method": "r²SCAN+rVV10", "program": "dft", "energy_above_hull_meV_per_atom": 210, "magnetic_order": "none"}, "notes_on_the_results": {"on_the_method": {"known_error": "We have no test on crystals of molecules or on bands as narrow as its electrons' and holes', whose masses depend strongly on the functional, and whose real carriers often hop as small polarons."}}, "run_times": {"this_property": ["r²SCAN+rVV10 single point with band energies, 5 runs (56 atoms, 18 k-points): from 12 s (bands at 38 k-points) to 2.1 min (bands at 289 k-points) on 16 vCPUs, summing to 5.3 min.", "BoltzTraP2, band interpolation and Boltzmann transport (56 atoms, 9 bands, 315 irreducible k-points): 5 s on 4 vCPUs (AMD EPYC).", "Together these used 85 vCPU-minutes."]}}